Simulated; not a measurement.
{"layers_of": "I", "formula": "I", "series": "Only the coverage changes.", "face": "Ir(111)", "about": "Part of a network of reactions for the thermal atomic layer deposition of Ir on itself. The slab was cut from the crystal at rev-vdW-DF2's lattice (a = 3.859 Å), and is 11.1 Å thick, with its lowest 67% of atoms held. In rev-vdW-DF2's tests of this slab with Cl, CO and an adatom, a finer k-mesh than the energies' moved an energy of adsorption by up to 0.02 eV (1.0%), a wider cell (where the site was the same) by 0.05 eV (2.3%), and more held layers by 0.06 eV (2.9%), where the percentages are of those energies' mean size.", "method": "Plane-wave PAW DFT in our DFT code. rev-vdW-DF2 made the structures and vibrations, from starts that learned potentials proposed, and r²SCAN+rVV10, optB88-vdW and RPBE are single points on those structures. optB88-vdW is close kin to rev-vdW-DF2, so their agreement shows little. RPBE has no dispersion, so it binds large fragments too weakly, to the slab and to each other. A star marks what is adsorbed. Energies are electronic, with no zero-point energy unless they say so. PET-MAD ran with D3 dispersion. The slab is Ir96, with its lowest 64 atoms held, in a cell of 1.03 nm² by 27.5 Å, with a dipole correction. Its k-mesh is 2×2 shifted for structures and 3×3 shifted for energies, which are extrapolated from a Gaussian smearing of 0.2 eV. Each energy had a search for lower electronic states. rev-vdW-DF2's also tested for a magnet, and the other methods have spin only where it found one. Each layer is the lowest that was found with every copy whole and touching the slab, and with no atom of the slab over about 1.8 Å from its site. It has to repeat with the cell, so an order that doesn't fit is missed. Copies may not come within bonding distance, of about 1.25 single bonds, except by metal, Si or B atoms, or as bare P. Nothing here tests a layer against breaking up, or against a compound of the film.", "known_errors": ["Against 9 binding energies of H, O and small molecules on Ru, Rh and Ir, derived from measurements, the mean absolute error was 0.33 eV (29% of the mean size) in rev-vdW-DF2, 0.49 (43%) in r²SCAN+rVV10, 0.33 (29%) in optB88-vdW and 0.29 (25%) in RPBE. In rev-vdW-DF2, all of them were too strong. RPBE's error is mostly that of NH₃ and two alkanes, which it binds too weakly or not at all. In rev-vdW-DF2, 7 differences between them of over 0.2 eV (0.61 on average) were 25% off, and 100% had the right sign. So rev-vdW-DF2 missed our pass mark (0.2 eV and 25%, with differences under 50% off and 85% right in sign). Trends between faces are barely tested. No measured case had a halogen, a precursor or a large ligand, or was on Mo or a compound.", "Against the 7 densest layers seen in vacuum on Ru and Rh, the mean absolute error was 0.10 of a layer (17% of the mean size) in rev-vdW-DF2, 0.14 (23%) in r²SCAN+rVV10, 0.10 (17%) in optB88-vdW and 0.08 (14%) in RPBE. Ours end where one more molecule binds by under 30 kT, partly at assumed temperatures, and Cl's and Br's were 56% and 31% too dense in rev-vdW-DF2, though slow sticking may limit the measured ones. Against 2 measured falls of binding with coverage on Ru, the mean absolute error was 0.18 eV (41% of the mean size) in rev-vdW-DF2, 0.15 (34%) in r²SCAN+rVV10, 0.18 (40%) in optB88-vdW and 0.07 (16%) in RPBE. So rev-vdW-DF2 met our pass mark (20% in the layers, and 0.2 eV and 50% in the falls). No measured case was of a large ligand, or on Mo or a compound.", "For 42 random fragments and faces, a search twice as long from another seed differed by 0.010 eV a copy on average over 216 counts (4% of their mean change with coverage), and 0.24 at worst, where no atom of the slab had moved by over 0.8 Å. Where one had, it was 0.037 eV a copy on average over 69 counts (11% of their mean change with coverage), and 0.23 at worst.", "In 54 random cases with no spin in the narrower cells, VASP's r²SCAN+rVV10 gave the changes in a copy's mean energy with coverage within 0.011 eV of this program's on average (2.4% of their mean size), and 0.05 eV at worst."], "search": "At each count the learned potential PET-MAD began 64 to 80 relaxations, of ordered and random arrangements and of changes to the lowest. Another learned potential also ranked the lowest, with short anneals. DFT relaxed up to 4 of each count, and a lower one may exist.", "reaction": "½ I2(g) → I*", "how_to_read": "A further copy's energy is the mean for those added since the row before. Structures have z from the clean slab's highest atom. Only the last listed copy vibrates, with everything else still, and it needn't be a typical one.", "clean_face_in_rev-vdW-DF2": {"sides_Å": [[10.91, 0.0], [-5.46, 9.45]], "repeats_of_its_smallest_cell": 16, "work_function_eV": 5.75, "highest_atoms_Å": "Ir 0.00 0.00 -2.18; Ir -1.36 2.36 -2.18; Ir -2.72 4.72 -2.18; Ir -4.09 7.09 -2.18; Ir 2.73 0.00 -2.18; Ir 1.37 2.36 -2.18; Ir 0.00 4.72 -2.18; Ir -1.36 7.09 -2.18; Ir 5.46 0.00 -2.18; Ir 4.10 2.36 -2.18; Ir 2.73 4.72 -2.18; Ir 1.37 7.09 -2.18; Ir 8.19 0.00 -2.18; Ir 6.83 2.36 -2.18; Ir 5.46 4.72 -2.18; Ir 4.10 7.09 -2.18; Ir 0.01 1.57 0.00; Ir -1.35 3.93 0.00; Ir -2.72 6.29 0.00; Ir -4.08 8.66 0.00; Ir 2.74 1.57 0.00; Ir 1.38 3.93 0.00; Ir 0.01 6.29 0.00; Ir -1.35 8.66 0.00; Ir 5.47 1.57 0.00; Ir 4.11 3.93 0.00; Ir 2.74 6.29 0.00; Ir 1.38 8.66 0.00; Ir 8.20 1.57 0.00; Ir 6.83 3.93 0.00; Ir 5.47 6.29 0.00; Ir 4.11 8.66 0.00"}, "layers": [{"copies": 1, "per_nm²": 1.0, "each_further_copy_eV": {"rev-vdW-DF2": -2.01, "r²SCAN+rVV10": -2.31, "optB88-vdW": -1.92, "RPBE": -1.37, "range": "0.94 eV, 49% of their mean size (0.39 eV without RPBE)", "signs": "agree"}, "in_rev-vdW-DF2": {"copies_by_their_bonds": {"I to 3 Ir": 1}, "bonds_to_the_slab_Å": {"I–Ir": "2.72"}, "mean_bader_charge_e": 0.08, "work_function_eV": 5.18, "largest_move_of_a_slab_atom_Å": 0.07, "the_last_copy's_wavenumbers_cm-1": "70 71 128", "structure_Å": "I 5.47 3.14 2.20"}}, {"copies": 2, "per_nm²": 1.9, "each_further_copy_eV": {"rev-vdW-DF2": -1.91, "r²SCAN+rVV10": -2.21, "optB88-vdW": -1.83, "RPBE": -1.27, "range": "0.94 eV, 52% of their mean size (0.38 eV without RPBE)", "signs": "agree"}, "mean_of_all_copies_eV": {"rev-vdW-DF2": -1.96, "r²SCAN+rVV10": -2.26, "optB88-vdW": -1.88, "RPBE": -1.32}, "in_rev-vdW-DF2": {"copies_by_their_bonds": {"I to 3 Ir": 2}, "bonds_to_the_slab_Å": {"I–Ir": "2.72 to 2.73"}, "to_the_nearest_other_copy_Å": "4.75", "mean_bader_charge_e": 0.05, "work_function_eV": 4.78, "largest_move_of_a_slab_atom_Å": 0.07, "the_last_copy's_wavenumbers_cm-1": "66 66 124", "structure_Å": "I 5.49 3.16 2.21; I 1.37 0.78 2.22"}}, {"copies": 3, "per_nm²": 2.9, "each_further_copy_eV": {"rev-vdW-DF2": -1.85, "r²SCAN+rVV10": -2.14, "optB88-vdW": -1.78, "RPBE": -1.2, "range": "0.94 eV, 54% of their mean size (0.36 eV without RPBE)", "signs": "agree"}, "mean_of_all_copies_eV": {"rev-vdW-DF2": -1.92, "r²SCAN+rVV10": -2.22, "optB88-vdW": -1.84, "RPBE": -1.28}, "in_rev-vdW-DF2": {"copies_by_their_bonds": {"I to 3 Ir": 3}, "bonds_to_the_slab_Å": {"I–Ir": "2.73 to 2.75"}, "to_the_nearest_other_copy_Å": "4.75", "mean_bader_charge_e": 0.02, "work_function_eV": 4.5, "largest_move_of_a_slab_atom_Å": 0.07, "the_last_copy's_wavenumbers_cm-1": "61 66 120", "structure_Å": "I 5.47 7.85 2.23; I 4.12 0.79 2.23; I -0.01 3.15 2.23"}}, {"copies": 4, "per_nm²": 3.9, "each_further_copy_eV": {"rev-vdW-DF2": -1.77, "r²SCAN+rVV10": -2.06, "optB88-vdW": -1.72, "RPBE": -1.13, "range": "0.93 eV, 56% of their mean size (0.34 eV without RPBE)", "signs": "agree"}, "mean_of_all_copies_eV": {"rev-vdW-DF2": -1.89, "r²SCAN+rVV10": -2.18, "optB88-vdW": -1.81, "RPBE": -1.24}, "in_rev-vdW-DF2": {"copies_by_their_bonds": {"I to 3 Ir": 4}, "bonds_to_the_slab_Å": {"I–Ir": "2.74 to 2.76"}, "to_the_nearest_other_copy_Å": "4.72 to 4.73", "mean_bader_charge_e": 0.0, "work_function_eV": 4.31, "largest_move_of_a_slab_atom_Å": 0.05, "the_last_copy's_wavenumbers_cm-1": "56 62 116", "structure_Å": "I 1.37 5.48 2.25; I 6.83 5.48 2.25; I 1.37 0.76 2.25; I 6.83 0.75 2.25"}}, {"copies": 5, "per_nm²": 4.8, "each_further_copy_eV": {"rev-vdW-DF2": -1.46, "r²SCAN+rVV10": -1.7, "optB88-vdW": -1.43, "RPBE": -0.71, "range": "0.99 eV, 75% of their mean size (0.27 eV without RPBE)", "signs": "agree"}, "mean_of_all_copies_eV": {"rev-vdW-DF2": -1.8, "r²SCAN+rVV10": -2.08, "optB88-vdW": -1.74, "RPBE": -1.13}, "in_rev-vdW-DF2": {"copies_by_their_bonds": {"I to 3 Ir": 4, "I to 2 Ir": 1}, "bonds_to_the_slab_Å": {"I–Ir": "2.73 to 2.83"}, "to_the_nearest_other_copy_Å": "4.03 to 4.12", "mean_bader_charge_e": -0.03, "work_function_eV": 4.37, "largest_move_of_a_slab_atom_Å": 0.05, "the_last_copy_is_bonded": "I to 2 Ir", "the_last_copy's_wavenumbers_cm-1": "60 63 115", "structure_Å": "I 5.36 4.77 2.29; I 1.45 0.76 2.25; I 2.73 7.90 2.24; I -1.37 7.05 2.29; I 8.85 2.76 2.41"}}, {"copies": 6, "per_nm²": 5.8, "each_further_copy_eV": {"rev-vdW-DF2": -1.24, "r²SCAN+rVV10": -1.44, "optB88-vdW": -1.24, "RPBE": -0.48, "range": "0.96 eV, 87% of their mean size (0.20 eV without RPBE)", "signs": "agree"}, "mean_of_all_copies_eV": {"rev-vdW-DF2": -1.71, "r²SCAN+rVV10": -1.97, "optB88-vdW": -1.65, "RPBE": -1.03}, "in_rev-vdW-DF2": {"copies_by_their_bonds": {"I to 3 Ir": 4, "I to 2 Ir": 1, "I to 1 Ir": 1}, "bonds_to_the_slab_Å": {"I–Ir": "2.69 to 2.85"}, "to_the_nearest_other_copy_Å": "3.62 to 4.03", "mean_bader_charge_e": -0.04, "work_function_eV": 4.55, "largest_move_of_a_slab_atom_Å": 0.12, "the_last_copy_is_bonded": "I to 1 Ir", "the_last_copy's_wavenumbers_cm-1": "60 69 115", "structure_Å": "I -1.39 6.98 2.28; I 8.85 2.82 2.38; I 2.74 7.88 2.24; I 1.40 0.76 2.24; I 5.37 4.87 2.27; I 5.36 1.29 2.79"}}, {"copies": 7, "per_nm²": 6.8, "each_further_copy_eV": {"rev-vdW-DF2": -1.26, "r²SCAN+rVV10": -1.45, "optB88-vdW": -1.26, "RPBE": -0.46, "range": "0.99 eV, 89% of their mean size (0.19 eV without RPBE)", "signs": "agree"}, "mean_of_all_copies_eV": {"rev-vdW-DF2": -1.64, "r²SCAN+rVV10": -1.9, "optB88-vdW": -1.6, "RPBE": -0.95}, "in_rev-vdW-DF2": {"copies_by_their_bonds": {"I to 3 Ir": 4, "I to 1 Ir": 2, "I to 2 Ir": 1}, "bonds_to_the_slab_Å": {"I–Ir": "2.67 to 2.80"}, "to_the_nearest_other_copy_Å": "3.58 to 4.00", "mean_bader_charge_e": -0.04, "work_function_eV": 4.69, "largest_move_of_a_slab_atom_Å": 0.11, "the_last_copy_is_bonded": "I to 1 Ir", "the_last_copy's_wavenumbers_cm-1": "59 70 116", "structure_Å": "I 1.25 2.27 2.25; I 6.93 0.87 2.22; I -2.63 4.72 2.26; I 5.39 7.87 2.23; I 1.37 6.28 2.37; I -1.64 8.65 2.78; I 4.39 3.94 2.78"}}, {"copies": 8, "per_nm²": 7.8, "each_further_copy_eV": {"rev-vdW-DF2": -0.43, "r²SCAN+rVV10": -0.46, "optB88-vdW": -0.39, "RPBE": 0.35, "range": "0.81 eV, 199% of their mean size (0.07 eV without RPBE)", "signs": "differ, but only by RPBE's"}, "mean_of_all_copies_eV": {"rev-vdW-DF2": -1.49, "r²SCAN+rVV10": -1.72, "optB88-vdW": -1.45, "RPBE": -0.78}, "in_rev-vdW-DF2": {"copies_by_their_bonds": {"I to 1 Ir": 4, "I to 3 Ir": 4}, "bonds_to_the_slab_Å": {"I–Ir": "2.67 to 2.73"}, "to_the_nearest_other_copy_Å": "3.45", "mean_bader_charge_e": -0.03, "work_function_eV": 4.88, "largest_move_of_a_slab_atom_Å": 0.11, "the_last_copy_is_bonded": "I to 1 Ir", "the_last_copy's_wavenumbers_cm-1": "64 81 103", "structure_Å": "I 0.02 1.20 2.82; I 2.74 3.22 2.15; I 2.74 7.94 2.15; I 8.20 3.22 2.15; I -2.72 7.94 2.15; I 5.47 1.21 2.82; I 0.02 5.93 2.82; I 5.47 5.93 2.82"}}, {"copies": 9, "per_nm²": 8.7, "each_further_copy_eV": {"rev-vdW-DF2": 0.81, "r²SCAN+rVV10": 0.93, "optB88-vdW": 0.85, "RPBE": 1.84, "range": "1.03 eV, 93% of their mean size (0.12 eV without RPBE)", "signs": "agree"}, "mean_of_all_copies_eV": {"rev-vdW-DF2": -1.24, "r²SCAN+rVV10": -1.43, "optB88-vdW": -1.19, "RPBE": -0.49}, "in_rev-vdW-DF2": {"copies_by_their_bonds": {"I to 1 Ir": 4, "I to 2 Ir": 3, "I to 3 Ir": 2}, "bonds_to_the_slab_Å": {"I–Ir": "2.65 to 2.87"}, "to_the_nearest_other_copy_Å": "3.45 to 3.60", "mean_bader_charge_e": -0.03, "work_function_eV": 4.67, "largest_move_of_a_slab_atom_Å": 0.19, "the_last_copy_is_bonded": "I to 3 Ir", "the_last_copy's_wavenumbers_cm-1": "76 84 128", "structure_Å": "I -2.44 5.82 2.75; I 2.94 8.80 2.39; I 3.18 2.62 2.41; I 1.30 5.67 2.18; I -4.26 8.96 2.83; I 5.02 5.84 2.71; I -0.74 8.82 2.71; I -0.60 2.61 2.38; I 6.73 2.54 2.22"}}], "denser_layers": "With 10 copies PET-MAD's relaxations left no such layer: two copies came within bonding distance (59 starts); a copy rose out of contact with the slab (5 starts). DFT didn't try that count. So the last row is where the search ended, and a real layer may saturate before or after it.", "whether_the_methods_agree_on_further_copies": {"margin_eV": 0.05, "on_each_member's_sign": {"agree": 8, "disagree": 1}, "on_each_pair's_order": {"agree": 35, "disagree": 0, "too_close_to_tell": 1}}, "run_times": ["a search for a fragment's layers with the learned potential PET-MAD (106 atoms): 1,643 s on 16 vCPUs (AMD EPYC).", "anneals by molecular dynamics, and relaxations with a learned potential, and not DFT, 9 runs (97 to 105 atoms): 81 to 117 s each on one shared H100.", "relaxations with a learned potential, and not DFT, 9 runs (97 to 105 atoms): 1 to 2 s each on one shared H100.", "rev-vdW-DF2 relaxation of a slab in our DFT code, 34 runs (96 to 105 atoms): 58 to 222 s each on 16 vCPUs (AMD EPYC, Intel Xeon).", "rev-vdW-DF2 single point on a slab in our DFT code, with a search for lower electronic states, 11 runs (96 to 105 atoms): 30 to 903 s each on 16 vCPUs (AMD EPYC).", "r²SCAN+rVV10 single point on a slab in our DFT code, with a search for lower electronic states, 10 runs (96 to 105 atoms): 206 to 423 s each on 16 vCPUs (AMD EPYC).", "optB88-vdW single point on a slab in our DFT code, with a search for lower electronic states, 10 runs (96 to 105 atoms): 52 to 118 s each on 16 vCPUs (AMD EPYC).", "RPBE single point on a slab in our DFT code, with a search for lower electronic states, 10 runs (96 to 105 atoms): 39 to 91 s each on 16 vCPUs (AMD EPYC).", "rev-vdW-DF2 force constants of an adsorbate by finite differences in our DFT code, 9 runs (97 to 105 atoms): 153 to 226 s each on 16 vCPUs (AMD EPYC)."]}